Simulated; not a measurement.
{"formula": "CaMgTe2", "space_group": "R-3m", "property": "large polarons", "method": {"name": "r²SCAN+rVV10, by Fröhlich's model and Feynman's solution of it, from the band masses, the Born charges and the vibrations at Γ, with the response to a field in r²SCAN", "program": "dft", "known_error": "In our tests on six simple semiconductors and halides, the electrons' coupling lay within 20% of the value that follows from measurements in five (listed by Devreese, arXiv:cond-mat/0004497) and was half of it in CuCl (whose measured phonon we took from memory), and holes, edges of d or f bands and compounds of Pb, Bi or Po weren't tested."}, "notes": ["Spin–orbit coupling is left out. Where an edge is made of the levels of Te, other than s levels, it can change that carrier's mass severalfold, and the other values change with the mass.", "Masses are in electron masses, at the polar phonons' energy from each band edge, and α is the Fröhlich coupling. The model leaves out short-range forces, which can trap a carrier whatever its α.", "Here k is in the reciprocal vectors of the cell that is given.", "The remaining notes are on the crystal's structure and ground state.", "The gap in r²SCAN+rVV10 is typically 20 to 30% too narrow, by our tests.", "With spin–orbit coupling a gap in r²SCAN+rVV10 is usually too narrow, so it needn't be nearer the real one than the gap without."], "values": {"electron_frohlich_coupling": 1.2, "electron_polaron_binding_meV": 37, "electron_polaron_mass_m_e": 0.48, "hole_frohlich_coupling": 1.29, "hole_polaron_binding_meV": 39, "hole_polaron_mass_m_e": 0.58, "mean_longitudinal_polar_phonon_meV": 30}, "structure": {"cell": {"a": 4.335, "c": 21.322}, "sites": [["Ca", "3a", 0, 0, 0], ["Mg", "3b", 0, 0, 0.5], ["Te", "6c", 0, 0, 0.2436]], "relaxed_in": "r²SCAN+rVV10", "starting_structure": "a calculated one from the Alexandria database"}, "ground_state": {"method": "r²SCAN+rVV10", "program": "dft", "energy_above_hull_meV_per_atom": 34, "magnetic_order": "none"}, "notes_on_the_results": {"notes": ["ε∞ is 6.60 and ε₀ is 14.9, and 1/ε∞ − 1/ε₀, as a mean over directions, is 0.0846. The longitudinal polar modes that screen most lie at about 30 meV.", "Electrons, at the zone-boundary point k = (0, 0.5, 1): the conductivity mass is 0.37, and α uses ⟨√m⟩² = 0.45. Summed over the polar modes, α is 1.20, and with a mean phonon of 30 meV the length √(ħ/2mω) is 16.8 Å. The polaron is bound by 36.8 meV, and its mass is 0.48. With the band's anisotropy, the coupling is taken to add to the polaron's mass as α = 1.51 would in a round band. By direction and band, the masses run from about 0.17 to 0.93 or more, so one mass stands for them only roughly.", "Holes, at Γ: the conductivity mass is 0.42, and α uses ⟨√m⟩² = 0.51. Summed over the polar modes, α is 1.29, and with a mean phonon of 30 meV the length √(ħ/2mω) is 15.7 Å. The polaron is bound by 39.5 meV, and its mass is 0.58. With the band's anisotropy, the coupling is taken to add to the polaron's mass as α = 1.75 would in a round band. By direction and band, the masses run from about 0.15 to 1.0 or more, so one mass stands for them only roughly."]}, "run_times": {"this_property": ["r²SCAN+rVV10 finite-difference Γ-point phonons with their ground state (4 atoms, 108 k-points): 28 s on 4 vCPUs (AMD EPYC).", "r²SCAN DFPT permittivity and Born charges with their ground state (4 atoms, 108 k-points, 256-point k-mesh for the density and further k-points of its own for the field's response): 75 s on 4 vCPUs (Intel Xeon).", "r²SCAN+rVV10 single point with band energies, 2 runs (4 atoms, 108 k-points): 4 s (bands at 56 k-points) and 5 s (bands at 98 k-points) on 4 vCPUs (AMD EPYC).", "Together these used 7.5 vCPU-minutes."]}}